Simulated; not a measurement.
{"material": "amorphous SiO₂/largely crystalline HfO₂ with an oxide layer of 75% B and 25% Li", "family": "dipole layers between amorphous silica and largely crystalline hafnia", "design": {"dopant": "Li", "codopant": "B", "share": 75}, "added_cations_1e14_per_cm2": {"B": 5.44, "Li": 1.81}, "method": "Learned potentials made this structure. NEP89 quenched the two films, and PET-MAD relaxed them, and then, with every mass set to 25 u, melted the middle of the stack at 5000 K, held it at 3200 K for 4.5 ps, cooled it to 1400 K in 9 ps and then to 100 K, and relaxed it. r²SCAN at 500 eV (PAW, Γ point, dipole correction) then relaxed it for up to 12 steps, towards 0.12 eV/Å. Atoms tagged 0 stayed where the potentials put them, and those tagged 2 moved as one body. The undoped stacks' and crystalline oxides' values were calculated beforehand in the DFT code, with the same PAW files. A threshold shift is the vacuum step of a blank, which is the same stack with a layer of HfO₂, less this stack's.", "check_against_measurements": "This method missed its check: for six elements, differences between mean shifts were 0.32 V off, where 0.25 was allowed and predicting no change gives 0.44. That supports a large change's direction, and not its size. The other quantities are unchecked. No measured shift was compared for B. No measured shift was compared for Li.", "limits": "There is no silicon channel, gate metal or fixed charge, and the layer was put at the interface by hand. The potentials have no explicit long-range electrostatics. PET-MAD's energies favour large dipoles more than r²SCAN's do, so it probably exaggerates differences between layers. The slab's free faces can set its gap. The melt's height is fixed by an assumed volume for each oxide, which the added thickness mostly repeats.", "note": "This is one small glass. Its step scatters from glass to glass by 0.6 to 1.2 V, depending on the layer, so only the mean of many is a prediction. A state's shares are as the DFT code divides it among the atoms, and another division would give other shares.", "zero_of_the_shifts": "The blank only adds HfO₂ to HfO₂, which should shift nothing, yet its vacuum step lies 0.26 ± 0.05 V from that of the stack with no layer, for an unknown cause. So the zero of these shifts is unsure by about that much, and those from the blank were mostly more negative than the measured ones.", "threshold_shift_of_all_cells_V": {"mean": -0.619, "standard_error": 0.096, "cells": 128, "mean_from_the_stack_with_no_layer": -0.355}, "r2SCAN": {"vacuum_step_hafnia_less_silica_eV": -0.096, "slab_gap_eV": 3.773, "highest_filled_state_shares": {"Si": 0.0, "O": 0.95, "Hf": 0.04, "Li": 0.0, "B": 0.01}, "lowest_empty_state_shares": {"Si": 0.34, "O": 0.64, "Hf": 0.0, "Li": 0.01, "B": 0.0}, "threshold_shift_V": -1.757, "largest_force_left_eV_per_angstrom": 0.072, "dopants": {"B": {"effective_coordination_number": 2.96, "oxygen_bond_angstrom": 1.367, "share_of_its_oxygens_on_Si": 0.29, "share_of_its_oxygens_on_Hf": 0.71}, "Li": {"effective_coordination_number": 2.79, "oxygen_bond_angstrom": 1.916, "share_of_its_oxygens_on_Si": 0.33, "share_of_its_oxygens_on_Hf": 0.67}}, "Si_O_Si_bridges": 43, "oxygens_on_one_Si": 9, "O_O_bonds": 0}, "structure_from_the_learned_potentials": {"cell_angstrom": [10.5, 10.5, 28.0], "elements": "Si Si Si O O O O O Si O O O O O O O O O Si O Si O O O Si O O O O O Si O Si O O Si Si O Si Si Si O O O Si O O O Si O O Si O Si Si O O O O O O O O Si O O O Si Si O Si Si Hf O O Hf Hf O Hf O O O O O O Hf O Hf O Hf Hf O O Hf Hf O O O O Hf O O Hf O O O O Hf Hf Hf O Hf O O O O O Hf O O O O O Hf O Hf Hf O Hf O O O Hf O Hf O O O O O Hf O O O Li B B O O O Li B B O O O O O B O O B", "tags": "101000110010010110110100101010110101100011110110011011010001100101011000122122212221121222221212122211121121112211112121112121221111222221211121111111111111111111", "positions_angstrom": [[4.739, 8.364, 11.096], [5.356, 6.507, 5.717], [5.655, 1.39, 8.93], [4.18, 5.397, 5.556], [1.628, 4.806, 5.484], [1.114, 8.47, 7.651], [5.22, 1.612, 10.532], [4.918, 6.998, 11.908], [8.049, 5.33, 5.928], [6.78, 2.412, 8.381], [9.68, 1.694, 12.887], [6.089, 2.103, 5.865], [2.906, 4.525, 7.78], [1.581, 4.71, 12.18], [0.042, 10.028, 5.852], [6.901, 5.503, 10.934], [8.208, 7.266, 17.34], [6.75, 5.894, 5.123], [3.007, 5.552, 9.047], [5.549, 9.626, 11.732], [1.043, 8.726, 6.058], [5.42, 8.045, 9.653], [2.514, 9.02, 5.499], [9.442, 9.755, 8.185], [0.644, 1.539, 9.367], [4.476, 9.098, 7.403], [3.19, 8.777, 10.911], [7.927, 3.803, 6.437], [1.5, 9.632, 12.746], [8.487, 1.21, 6.634], [8.376, 4.823, 10.81], [2.003, 1.894, 9.956], [0.017, 8.71, 8.808], [8.219, 3.315, 11.354], [3.513, 2.834, 5.843], [0.809, 5.767, 11.27], [8.843, 1.849, 11.526], [0.571, 7.324, 5.398], [4.574, 1.642, 6.216], [4.758, 7.742, 8.237], [5.178, 4.718, 14.205], [9.791, 1.552, 10.218], [6.455, 0.007, 9.322], [3.764, 4.477, 14.888], [0.358, 5.767, 5.837], [9.702, 5.512, 11.467], [0.752, 9.418, 10.102], [5.62, 6.753, 7.299], [9.351, 6.058, 8.363], [1.568, 5.552, 9.82], [8.826, 4.826, 9.252], [4.083, 9.208, 5.822], [0.96, 3.749, 14.292], [7.55, 3.357, 15.649], [9.804, 0.37, 7.056], [9.712, 7.375, 9.227], [4.896, 7.964, 5.098], [0.142, 5.61, 7.458], [4.504, 1.344, 7.821], [7.623, 0.782, 11.621], [2.376, 3.895, 18.805], [0.369, 1.413, 7.761], [4.37, 0.25, 5.398], [5.302, 5.517, 11.338], [9.456, 5.36, 5.102], [4.265, 5.18, 10.081], [3.315, 7.041, 8.403], [1.638, 8.784, 11.375], [6.256, 0.319, 10.926], [8.207, 6.273, 7.249], [3.06, 4.377, 6.157], [7.349, 2.369, 6.845], [8.223, 5.289, 18.5], [9.916, 5.189, 22.846], [6.419, 7.996, 22.902], [8.037, 8.486, 18.968], [1.17, 9.147, 22.471], [9.918, 10.439, 22.847], [8.167, 3.896, 22.475], [3.806, 1.236, 15.082], [1.168, 7.677, 21.08], [1.166, 5.153, 20.888], [2.917, 5.189, 22.842], [8.143, 4.652, 16.437], [1.156, 2.716, 16.595], [2.918, 1.313, 21.372], [9.701, 0.995, 15.156], [8.17, 9.146, 22.475], [6.415, 2.746, 22.902], [6.417, 1.31, 21.377], [1.167, 3.897, 22.47], [8.165, 2.425, 21.089], [6.265, 1.207, 19.306], [2.919, 6.563, 21.372], [7.955, 1.785, 18.492], [4.676, 10.402, 20.889], [0.931, 7.755, 17.612], [2.919, 7.999, 22.897], [4.673, 5.153, 20.89], [4.668, 3.897, 22.472], [3.123, 1.355, 19.244], [4.837, 5.159, 17.948], [1.166, 5.915, 18.561], [8.168, 7.676, 21.086], [5.746, 6.186, 14.482], [10.116, 4.486, 18.058], [8.167, 5.15, 20.892], [0.899, 7.275, 15.649], [10.325, 4.38, 15.94], [2.704, 2.874, 15.202], [4.67, 7.677, 21.084], [9.916, 1.311, 21.375], [6.706, 6.584, 19.275], [7.535, 2.055, 16.58], [10.049, 6.033, 14.978], [1.493, 5.508, 16.564], [8.167, 10.401, 20.892], [10.27, 10.168, 16.471], [6.417, 5.187, 22.849], [9.712, 6.668, 19.326], [2.558, 2.716, 13.057], [7.293, 7.729, 15.196], [1.166, 10.402, 20.888], [1.268, 2.106, 18.509], [9.921, 7.998, 22.898], [4.802, 7.163, 18.393], [4.671, 9.147, 22.473], [1.166, 2.426, 21.081], [4.296, 3.582, 18.778], [7.257, 3.615, 18.801], [8.727, 10.076, 17.937], [9.879, 1.808, 19.214], [6.419, 6.56, 21.376], [4.668, 2.427, 21.083], [9.917, 6.562, 21.374], [6.418, 10.437, 22.851], [2.919, 10.439, 22.841], [8.867, 3.127, 14.624], [2.916, 2.749, 22.896], [6.162, 8.953, 18.876], [4.663, 10.389, 18.735], [4.112, 2.565, 16.971], [9.918, 2.748, 22.9], [6.245, 3.603, 14.764], [3.258, 2.22, 11.349], [6.072, 7.102, 15.442], [1.679, 8.993, 13.978], [5.309, 7.4, 16.502], [1.126, 0.248, 17.752], [1.039, 7.316, 11.606], [1.749, 9.129, 18.663], [8.328, 7.771, 16.045], [9.429, 1.897, 14.222], [2.95, 6.522, 19.283], [3.59, 8.826, 18.411], [5.119, 0.385, 16.888], [5.089, 4.501, 12.572], [1.208, 9.51, 15.161], [1.654, 3.721, 13.101], [9.494, 8.421, 15.717], [2.131, 7.716, 14.089], [4.418, 1.341, 16.289]]}, "structure_after_r2SCAN": {"cell_angstrom": [10.5, 10.5, 28.0], "elements": "Si Si Si O O O O O Si O O O O O O O O O Si O Si O O O Si O O O O O Si O Si O O Si Si O Si Si Si O O O Si O O O Si O O Si O Si Si O O O O O O O O Si O O O Si Si O Si Si Hf O O Hf Hf O Hf O O O O O O Hf O Hf O Hf Hf O O Hf Hf O O O O Hf O O Hf O O O O Hf Hf Hf O Hf O O O O O Hf O O O O O Hf O Hf Hf O Hf O O O Hf O Hf O O O O O Hf O O O Li B B O O O Li B B O O O O O B O O B", "tags": "101000110010010110110100101010110101100011110110011011010001100101011000122122212221121222221212122211121121112211112121112121221111222221211121111111111111111111", "positions_angstrom": [[4.756, 8.343, 11.089], [5.356, 6.507, 5.717], [5.66, 1.38, 8.927], [4.18, 5.397, 5.556], [1.628, 4.806, 5.484], [1.114, 8.47, 7.651], [5.228, 1.593, 10.523], [4.942, 6.975, 11.893], [8.049, 5.33, 5.928], [6.78, 2.412, 8.381], [9.75, 1.638, 12.812], [6.089, 2.103, 5.865], [2.906, 4.525, 7.78], [1.638, 4.691, 12.178], [0.042, 10.028, 5.852], [6.941, 5.514, 10.902], [8.29, 7.196, 17.252], [6.75, 5.894, 5.123], [3.028, 5.546, 9.051], [5.565, 9.609, 11.718], [1.043, 8.726, 6.058], [5.438, 8.037, 9.642], [2.514, 9.02, 5.499], [9.442, 9.755, 8.185], [0.653, 1.588, 9.352], [4.476, 9.098, 7.403], [3.211, 8.748, 10.871], [7.927, 3.803, 6.437], [1.555, 9.602, 12.725], [8.487, 1.21, 6.634], [8.403, 4.807, 10.802], [2.022, 1.911, 9.932], [0.017, 8.71, 8.808], [8.225, 3.3, 11.341], [3.513, 2.834, 5.843], [0.848, 5.732, 11.276], [8.858, 1.835, 11.5], [0.571, 7.324, 5.398], [4.574, 1.642, 6.216], [4.758, 7.742, 8.237], [5.288, 4.647, 14.161], [9.787, 1.569, 10.172], [6.462, -0.002, 9.303], [3.866, 4.445, 14.84], [0.358, 5.767, 5.837], [9.742, 5.469, 11.454], [0.764, 9.392, 10.1], [5.62, 6.753, 7.299], [9.351, 6.058, 8.363], [1.591, 5.523, 9.814], [8.849, 4.81, 9.24], [4.083, 9.208, 5.822], [1.039, 3.654, 14.253], [7.644, 3.261, 15.584], [9.804, 0.37, 7.056], [9.706, 7.377, 9.218], [4.896, 7.964, 5.098], [0.142, 5.61, 7.458], [4.504, 1.344, 7.821], [7.641, 0.768, 11.587], [2.496, 3.808, 18.755], [0.369, 1.413, 7.761], [4.37, 0.25, 5.398], [5.345, 5.502, 11.318], [9.456, 5.36, 5.102], [4.303, 5.176, 10.056], [3.315, 7.041, 8.403], [1.663, 8.753, 11.357], [6.268, 0.302, 10.914], [8.207, 6.273, 7.249], [3.06, 4.377, 6.157], [7.349, 2.369, 6.845], [8.302, 5.196, 18.435], [10.009, 5.089, 22.767], [6.512, 7.896, 22.822], [8.137, 8.394, 18.903], [1.262, 9.047, 22.391], [10.011, 10.339, 22.768], [8.26, 3.796, 22.396], [3.885, 1.183, 15.001], [1.261, 7.577, 21.001], [1.259, 5.053, 20.809], [3.01, 5.089, 22.762], [8.221, 4.553, 16.379], [1.261, 2.654, 16.558], [3.011, 1.214, 21.292], [9.88, 0.965, 15.088], [8.263, 9.046, 22.396], [6.508, 2.646, 22.823], [6.51, 1.21, 21.298], [1.26, 3.797, 22.39], [8.258, 2.326, 21.009], [6.351, 1.128, 19.223], [3.012, 6.463, 21.292], [8.054, 1.677, 18.426], [4.769, 10.302, 20.81], [1.023, 7.68, 17.552], [3.012, 7.899, 22.818], [4.766, 5.054, 20.811], [4.761, 3.797, 22.393], [3.234, 1.266, 19.162], [4.944, 5.07, 17.891], [1.257, 5.841, 18.5], [8.261, 7.576, 21.006], [5.915, 6.093, 14.422], [10.204, 4.414, 18.004], [8.26, 5.05, 20.812], [0.993, 7.195, 15.599], [10.412, 4.303, 15.898], [2.814, 2.833, 15.176], [4.763, 7.578, 21.004], [10.008, 1.211, 21.295], [6.802, 6.494, 19.194], [7.657, 1.953, 16.506], [10.13, 5.955, 14.939], [1.587, 5.427, 16.505], [8.26, 10.301, 20.813], [10.368, 10.112, 16.412], [6.51, 5.087, 22.77], [9.788, 6.602, 19.251], [2.666, 2.692, 13.006], [7.382, 7.716, 15.12], [1.259, 10.302, 20.808], [1.374, 2.025, 18.465], [10.014, 7.899, 22.819], [4.898, 7.075, 18.311], [4.764, 9.047, 22.393], [1.258, 2.326, 21.001], [4.415, 3.496, 18.735], [7.358, 3.511, 18.719], [8.82, 9.997, 17.869], [9.972, 1.731, 19.138], [6.512, 6.461, 21.296], [4.761, 2.328, 21.003], [10.01, 6.462, 21.294], [6.511, 10.337, 22.771], [3.012, 10.34, 22.761], [8.946, 3.056, 14.546], [3.009, 2.649, 22.816], [6.261, 8.866, 18.807], [4.764, 10.296, 18.652], [4.218, 2.495, 16.899], [10.011, 2.649, 22.82], [6.331, 3.502, 14.703], [3.297, 2.151, 11.33], [6.183, 7.046, 15.369], [1.768, 8.942, 13.947], [5.397, 7.324, 16.416], [1.219, 0.174, 17.694], [1.059, 7.289, 11.579], [1.861, 9.055, 18.563], [8.418, 7.727, 15.973], [9.544, 1.845, 14.157], [3.043, 6.44, 19.199], [3.693, 8.738, 18.308], [5.203, 0.304, 16.799], [5.169, 4.455, 12.524], [1.333, 9.45, 15.141], [1.743, 3.672, 13.072], [9.596, 8.362, 15.649], [2.215, 7.662, 14.018], [4.507, 1.271, 16.211]]}, "run_times": ["melt and quench of 2 cells with the learned potential PET-MAD, 64 runs (162 atoms): 2,270 to 5,914 s each on 4 vCPUs (AMD EPYC, Intel Xeon).", "r²SCAN relaxation, 128 runs (162 atoms): 100 to 643 s each on 16 vCPUs (AMD EPYC, Intel Xeon).", "HSE06 single point, 4 runs (162 atoms): 391 to 588 s each on 16 vCPUs (AMD EPYC)."]}